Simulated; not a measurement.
{"formula": "Ca5Ga2Sb6", "space_group": "Pbam", "property": "relaxed structure and formation energy", "method": {"name": "r²SCAN+rVV10", "program": "dft", "known_error": "On compounds with a large volume per atom in our tests, it missed measured formation enthalpies by 0.06 eV per atom and volumes by 1.7% on average. Its competing phases and elements may have used one too. Put on one zero, their energies agreed within 0.13 meV per atom in nine of ten, but about one magnetic run in fifty ended in another state."}, "notes": ["A learned potential took the relaxation's first steps, and DFT finished it. No distortion of lower symmetry was looked for, except any that an order of spins or orbitals brings, so the crystal may be unstable against one.", "The values with spin–orbit coupling rest on a further run, with no atom moved. All the others leave it out.", "The hull is built from a list of measured and predicted phases of these elements, in the same method. Most of those were relaxed by a learned potential and then loosely by DFT, which in a few left the potential's cell as it was.", "A label such as Ca1 counts that element's sites, in the structure's order.", "The formation energy is relative to fcc Ca, α-Ga and rhombohedral Sb.", "Our list of phases has no other structure of this formula, so none was compared.", "Its band edges weren't searched for again with spin–orbit coupling, so its gap with that may be too wide. Its two gaps alone don't show whether spin–orbit coupling has inverted the bands."], "caution": "Some of these results are doubtful; see the notes after them.", "values": {"formation_energy_eV_per_atom": -0.92, "energy_above_hull_meV_per_atom": 0, "cohesive_energy_eV_per_atom": 3.53, "band_gap_eV": 0.11, "gap_is_direct": true, "least_direct_gap_eV": 0.11, "density_g_per_cm3": 4.76, "volume_Å3_per_atom": 28.73, "magnetic_order": "none", "formation_energy_with_spin_orbit_eV_per_atom": -0.921, "band_gap_with_spin_orbit_eV": 0.07, "least_direct_gap_with_spin_orbit_eV": 0.07, "dimensions_of_bonding": 3, "is_polar": false, "nearest_neighbours_Å": {"Ga–Sb": 2.68, "Ca–Sb": 3.14}, "neighbours": {"Ca1": "6 Sb (2 at 3.16 and 4 at 3.18 Å) and 2 Ca at 3.63 Å", "Ca2": "6 Sb at 3.14 to 3.21 Å, 1 Ca at 3.63 Å and 2 Ga at 3.66 Å", "Ca3": "7 Sb at 3.22 to 3.45 Å and 2 Ga at 3.52 Å", "Ga": "4 Sb (1 at 2.68, 2 at 2.71 and 1 at 2.82 Å) and 4 Ca (2 at 3.52 and 2 at 3.66 Å)", "Sb1": "2 Ga at 2.71 Å (110° apart) and 4 Ca at 3.14 to 3.36 Å", "Sb2": "1 Ga at 2.82 Å, 1 Sb at 2.85 Å and 6 Ca (2 at 3.18, 2 at 3.28 and 2 at 3.45 Å)", "Sb3": "1 Ga at 2.68 Å and 6 Ca (2 at 3.18, 2 at 3.20 and 2 at 3.22 Å)"}, "lowest_mixture_of_other_formulas": [{"formula": "Ca11GaSb9", "space_group": "Iba2", "share_of_atoms": 0.734, "formation_energy_eV_per_atom": -1.167, "structure_is_from": "the Materials Project"}, {"formula": "GaSb", "space_group": "F-43m", "share_of_atoms": 0.238, "formation_energy_eV_per_atom": -0.206, "structure_is_from": "the Materials Project"}, {"formula": "Sb", "share_of_atoms": 0.028}], "energy_above_that_mixture_meV_per_atom": -14}, "measured": ["Measured: band gap 0.43 eV (orthorhombic).", "Measured: density 4.7 g/cm³ (orthorhombic, from X-ray cell).", "Measured: optical gap 0.43 eV (Ca5Ga2As6 type, optical absorption)."], "structure": {"cell": {"a": 12.056, "b": 13.959, "c": 4.439}, "sites": [["Ca", "2a", 0, 0, 0], ["Ca", "4g", 0.0914, 0.2475, 0], ["Ca", "4g", 0.1726, 0.516, 0], ["Ga", "4h", 0.1704, 0.7113, 0.5], ["Sb", "4g", 0.1624, 0.8219, 0], ["Sb", "4h", 0.0242, 0.4002, 0.5], ["Sb", "4h", 0.1553, 0.0922, 0.5]], "relaxed_in": "r²SCAN+rVV10", "before_relaxation": {"source": "a calculated one from the Materials Project", "space_group": "Pbam", "cell": {"a": 12.154, "b": 14.051, "c": 4.469}, "sites": [["Ca", "2a", 0, 0, 0], ["Ca", "4g", 0.0918, 0.2477, 0], ["Ca", "4g", 0.1725, 0.5156, 0], ["Ga", "4h", 0.17, 0.7112, 0.5], ["Sb", "4g", 0.1618, 0.8212, 0], ["Sb", "4h", 0.0238, 0.4003, 0.5], ["Sb", "4h", 0.1561, 0.0926, 0.5]]}}, "notes_on_the_results": {"notes": ["With a gap as narrow as this crystal's, r²SCAN+rVV10 can put the wrong valley lowest, as it does in Ge.", "The relaxed crystal is itself among the listed phases, one from the Materials Project, and the Materials Project or the COD lists a sample in its space group.", "No moments survive from a start with parallel spins.", "The band gap is direct, at a point near k = (0, 0.41, 0). Here k is in the reciprocal axes of the conventional cell.", "In r²SCAN+rVV10, a gap as narrow as this crystal's is often half the real one, or less."]}, "run_times": {"relaxation_and_ground_state": ["The learned potential PET-MAD, first guess at the structure, which DFT may not use (26 atoms): 15 s on 4 vCPUs (AMD EPYC).", "r²SCAN+rVV10 single point, 3 runs (26 atoms): from 13 s (20 k-points, spin-polarised, light settings) to 20 s (81 k-points) on 16 vCPUs (AMD EPYC), summing to 49 s.", "r²SCAN+rVV10 single point, 2 runs (26 atoms, 20 k-points): 28 s (light settings) and 33 s on 4 vCPUs (AMD EPYC).", "r²SCAN+rVV10 relaxation (26 atoms, 32 k-points, 7 steps): 27 s on 16 vCPUs (AMD EPYC).", "r²SCAN+rVV10 single point with band energies, 4 runs (26 atoms, 40 k-points): from 16 s (bands at 13 k-points) to 40 s (bands at 71 k-points) on 16 vCPUs (AMD EPYC), summing to 96 s.", "r²SCAN+rVV10+SOC single point with band energies (26 atoms, 20 k-points, bands at 12 k-points): 45 s on 16 vCPUs (AMD EPYC).", "Together these used 63 vCPU-minutes."]}}